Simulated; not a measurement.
{"formula": "HfIr2Si2", "space_group": "P4/nmm", "property": "electric field gradients and quadrupole couplings", "method": {"name": "r²SCAN", "program": "dft", "known_error": "These runs use's own PAW data, which differ from the ground state's."}, "notes": ["The gradients are for atoms at rest. Vzz is the tensor's principal value of largest size. A coupling is the size of eQVzz/h, for the isotope's tabulated quadrupole moment Q (Stone, IAEA, INDC(NDS)-0833, 2021). A site's number counts its element's sites in the structure's order.", "Spin–orbit coupling is left out, which can move the gradients at and beside Hf and Ir. In our tests it moved some heavy elements' by next to nothing, and Bi's in Bi₂Se₃ by over half."], "caution": "Some of these results are doubtful; see the notes after them.", "values": {"sites": {"Hf": {"Vzz_1e21_V_per_m2": 13.0, "asymmetry": 0.0, "isotope": "177Hf", "quadrupole_coupling_size_MHz": 1059, "highest_NQR_line_MHz": 227}, "Ir1": {"Vzz_1e21_V_per_m2": 1.72, "asymmetry": 0.0, "Vzz_axis": "along c", "isotope": "191Ir", "quadrupole_coupling_size_MHz": 34.0, "highest_NQR_line_MHz": 17.0}, "Ir2": {"Vzz_1e21_V_per_m2": -0.94, "asymmetry": 0.0, "Vzz_axis": "along c (towards a neighbouring Si)", "isotope": "191Ir", "quadrupole_coupling_size_MHz": 18.5, "highest_NQR_line_MHz": 9.26}, "Si1": {"Vzz_1e21_V_per_m2": -0.4, "asymmetry": 0.0}, "Si2": {"Vzz_1e21_V_per_m2": -2.52, "asymmetry": 0.0}}}, "structure": {"origin_choice": 2, "cell": {"a": 3.957, "c": 9.949}, "sites": [["Hf", "2c", 0.25, 0.25, 0.2369], ["Ir", "2a", 0.75, 0.25, 0], ["Ir", "2c", 0.25, 0.25, 0.6332], ["Si", "2b", 0.75, 0.25, 0.5], ["Si", "2c", 0.25, 0.25, 0.8636]], "relaxed_in": "r²SCAN", "starting_structure": "a calculated one from the Alexandria database"}, "ground_state": {"method": "r²SCAN", "program": "dft", "energy_above_hull_meV_per_atom": 71, "magnetic_order": "none"}, "notes_on_the_results": {"notes": ["By Löwdin's projections in the DFT code, Ir1's d orbitals hold 8.08 electrons, and dxy + dx²−y² − (dxz + dyz)/2 − dz² is −0.10, with z along the axis of Vzz; Ir2's d orbitals hold 8.17 electrons, and dxy + dx²−y² − (dxz + dyz)/2 − dz² is +0.01, with z along the axis of Vzz. These counts move charge from anions to cations, so they compare only between sites with like neighbours, and to about 0.03 electron. A positive imbalance makes Vzz more positive, but uneven p orbitals, which aren't counted, often outweigh it.", "The gradient at Ir1 and Ir2 is less sure than the known error says.", "At Hf, Si1 and Si2, a coarser mesh of k-points may change the gradient by up to a quarter, or by 0.04 × 10²¹ V/m² where it is small."]}, "run_times": {"this_property": ["r²SCAN single point with electric field gradients (10 atoms, 2,560 k-points): 84 s on 4 vCPUs (Intel Xeon).", "r²SCAN single point with electric field gradients on a coarser k-mesh as a check (10 atoms, 1,280 k-points): 42 s on 4 vCPUs (Intel Xeon).", "r²SCAN single point (10 atoms, 588 k-points): 23 s on 4 vCPUs (AMD EPYC).", "Together these used 9.9 vCPU-minutes."]}}